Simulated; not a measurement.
{"formula": "K3La2CeS6", "space_group": "C2/m", "property": "electric field gradients and quadrupole couplings", "method": {"name": "r²SCAN+rVV10", "program": "dft", "known_error": "In our tests on 74 crystals, none a known magnet or with a U, 83 quadrupole couplings lay typically 10% from the measured ones, but small ones can be far off, and in four salts with nearly degenerate d orbitals Fe's Mössbauer splittings were mostly 1.6 to 3 times too large."}, "notes": ["The gradients are for atoms at rest. Vzz is the tensor's principal value of largest size. A coupling is the size of eQVzz/h, for the isotope's tabulated quadrupole moment Q (Stone, IAEA, INDC(NDS)-0833, 2021). A site's number counts its element's sites in the structure's order.", "Spin–orbit coupling is left out, which can move the gradients at and beside Ce. In our tests it moved some heavy elements' by next to nothing, and Bi's in Bi₂Se₃ by over half.", "The gradients are those of the magnetic state, whose order, uneven filling of the orbitals or slight distortion can give a site a gradient or an asymmetry that the structure's symmetry forbids. Where it makes a site's atoms differ, the largest is given. An NQR line leaves out the hyperfine field of that order, which would split it.", "The remaining notes are on the crystal's structure and ground state.", "r²SCAN leaves the 4f electron of trivalent Ce at the Fermi level, which can make an insulator a metal. A partly filled 4f shell has several states in r²SCAN, and a calculation can end in one that is up to 0.1 eV per atom above the lowest.", "r²SCAN+rVV10 can choose the wrong magnetic order, or give one to a crystal that really has none."], "caution": "The crystal's structure or ground state is in some doubt; see the notes after the results.", "values": {"sites": {"K1": {"Vzz_1e21_V_per_m2": -1.15, "asymmetry": 0.05, "isotope": "39K", "quadrupole_coupling_size_MHz": 1.67, "highest_NQR_line_MHz": 0.836}, "K2": {"Vzz_1e21_V_per_m2": -1.13, "asymmetry": 0.01, "isotope": "39K", "quadrupole_coupling_size_MHz": 1.65, "highest_NQR_line_MHz": 0.827}, "La": {"Vzz_1e21_V_per_m2": 5.95, "asymmetry": 0.01, "Vzz_axis": "at 58° to its shortest bond (to S)", "isotope": "139La", "quadrupole_coupling_size_MHz": 29.7, "highest_NQR_line_MHz": 6.35}, "Ce": {"Vzz_1e21_V_per_m2": null}, "S1": {"Vzz_1e21_V_per_m2": 0.34, "asymmetry": 0.21, "isotope": "33S", "quadrupole_coupling_size_MHz": 0.577, "highest_NQR_line_MHz": 0.291}, "S2": {"Vzz_1e21_V_per_m2": 0.36, "asymmetry": 0.24, "isotope": "33S", "quadrupole_coupling_size_MHz": 0.609, "highest_NQR_line_MHz": 0.308}}}, "structure": {"cell": {"a": 7.369, "b": 12.765, "c": 7.659, "beta": 108.71}, "sites": [["K", "2a", 0, 0, 0], ["K", "4g", 0, 0.3334, 0], ["La", "4h", 0, 0.1667, 0.5], ["Ce", "2d", 0, 0.5, 0.5], ["S", "4i", 0.24, 0, 0.7113], ["S", "8j", 0.2357, 0.3347, 0.7115]], "relaxed_in": "r²SCAN+rVV10", "starting_structure": "a calculated one from the Alexandria database"}, "ground_state": {"method": "r²SCAN+rVV10", "program": "dft", "energy_above_hull_meV_per_atom": 0, "magnetic_order": "ferromagnetic", "kind_of_order_is_decided_in_this_method": false}, "notes_on_the_results": {"notes": ["In 10²¹ V/m², Vzz comes out as +4.53 (asymmetry 0.02) at Ce. That isn't given as a value, since the f shell may be partly filled, and this calculation can't be relied on for which of its orbitals are filled.", "The remaining notes are on the crystal's structure and ground state.", "The magnetic order is undecided, since the lowest states are too close to rank with confidence. The spins lie 7.4 Å or more apart and hardly couple, so they would be paramagnetic at all but the lowest temperatures.", "Beside the open 4f shell of trivalent Ce, the gap in r²SCAN+rVV10 usually opens at the 4f levels, and one of this size was typically a third of HSE06's in our tests."]}, "run_times": {"this_property": ["r²SCAN+rVV10 single point with electric field gradients (12 atoms, 120 k-points, spin-polarised): 16 s on 16 vCPUs (AMD EPYC)."]}}